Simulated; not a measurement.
{"material": "amorphous Mg₀.₆Al₀.₄O₁.₂ on monolayer MoS₂", "family": "amorphous insulators on monolayer channels", "design": {"channel": "MoS2", "host": "Mg", "guest": "Al", "share": 0.4, "nitrogen": 0}, "what": "one periodic stack of amorphous Mg₀.₆Al₀.₄O₁.₂ and monolayer MoS₂, with two interfaces", "formula": "Al26Mg39Mo12H8O82S24", "method": "A stack is periodic, with one perfect trigonal prismatic sheet of 12 formula units between the two faces of a film of the insulator. The film was melted and quenched alone by the learned potential PET-MAD, with every mass set to 25 u, and four hydrogens on each face, which extra anions balance (two H₂O in an oxide). Restraints kept it within 21 Å, the anions apart, and each hydrogen on an anion near its face. That potential, with D3's dispersion, laid the sheet on the film and set the stack's height. Then r²SCAN+rVV10 relaxed its atoms for up to about eight steps at Γ, and r²SCAN at one other k-point lined up the sheet and the film's middle by the potentials at their atoms. The insulator's edges are medians over 6 cells of the glass alone, which PET-MAD quenched and r²SCAN relaxed. They are from PBE0 with 1/ε∞ of exact exchange, in one snapshot of PET-MAD's zero-point and 300 K vibrations. The sheet is cut from the 2H crystal, as r²SCAN+rVV10 relaxes that. Its edges are the free sheet's in HSE06, each moved as spin–orbit coupling moves r²SCAN's. The code is our DFT code, but for the crystal, the spin–orbit shifts and the glass's ε∞, which are VASP's.", "check_against_measurements": {"summary": "This method failed its check, against 20 barriers for holes by photoemission on MoS₂ and WS₂ of one or more layers. A change of insulator was 1.31 eV off (root mean square), where 0.5 was allowed and predicting no change gives 1.28. The values were 1.0 eV off, and the worst, one each of TiO₂ and ZnO, 2.5 eV. Three changes of channel on silica were 0.95 eV off, against 0.57. Six conduction edges by internal photoemission were from 0.4 eV too low to 1.4 eV too high. These figures are from before hydrogen was tethered to the anions in the melt. The channel's gap, which the barrier for electrons subtracts, is unchecked, as are the density, the permittivity and the bonds.", "properties": {}}, "caveats": ["The barriers rest on the dipoles of the film's faces, which the potential and the assumed amount of hydrogen set, and the standard errors leave that out. The potential feels no long-range field, and nothing keeps a film unpolarised. So a stack's barriers are for the film's middle, between faces whose own can differ by 2 eV. An insulator that is grown on a sheet may meet it quite differently, and its screening of the sheet's gap isn't included.", "A stack has a gap if r²SCAN gives it over 0.3 eV at its one k-point. The others are averaged in, and the mean is unsound if they are the majority.", "By our own rule, a cell is partly crystallised if its cations' strongest Bragg peak is over half a perfect crystal's. Glassy ones have 0.15 to 0.4 of it, and some lie between.", "The hybrid's gaps of these glasses can miss those of real films by about 2 eV either way. Silica's is 9.9 eV against a measured 8.9 (Afanas'ev and Stesmans, 2000).", "The quick quench leaves defects in some films, such as molecules of water, or silicon with under four anions."], "this_stack": {"electron_barrier_ev": 3.118, "hole_barrier_ev": 1.193, "r2scan_gap_at_one_k_point_ev": 1.139}, "mean_of_all_stacks": {"electron_barrier_ev": 2.762, "hole_barrier_ev": 1.548, "percent_with_a_gap": 100.0}, "partly_crystallised": false, "strongest_bragg_peak_of_the_cations": 0.285, "closest_pair_across_without_hydrogen": {"atoms": "S–O", "angstrom": 2.92}, "hydrogens_on_no_anion": 0, "oxygens_with_two_or_more_hydrogens": 1, "quench_ps": 14.7, "structure_from_learned_potential": {"lattice_angstrom": [[11.0, 0.0, 0.0], [-5.5, 9.526, 0.0], [0.0, 0.0, 25.417]], "sites_fractional": [["Mo", 0.1755, 0.6834, 0.0684], ["S", 0.8404, 0.3501, 0.0075], ["S", 0.8398, 0.3478, 0.1295], ["Mo", 0.3423, 0.0168, 0.068], ["S", 0.0074, 0.6823, 0.0077], ["S", 0.0096, 0.6863, 0.1292], ["Mo", 0.1749, 0.1867, 0.0671], ["S", 0.84, 0.8491, 0.0067], ["S", 0.8409, 0.8512, 0.1292], ["Mo", 0.3416, 0.5169, 0.0682], ["S", 0.0071, 0.1842, 0.0062], ["S", 0.0078, 0.1826, 0.1284], ["Mo", 0.5087, 0.8497, 0.0679], ["S", 0.1746, 0.5169, 0.0073], ["S", 0.1745, 0.5164, 0.1294], ["Mo", 0.5063, 0.3494, 0.0685], ["S", 0.1752, 0.0185, 0.0076], ["S", 0.1737, 0.0203, 0.1274], ["Mo", 0.6738, 0.6839, 0.0686], ["S", 0.3424, 0.3519, 0.0067], ["S", 0.3403, 0.3505, 0.1292], ["Mo", 0.8407, 0.0166, 0.0675], ["S", 0.5081, 0.6831, 0.007], ["S", 0.5076, 0.6836, 0.1295], ["Mo", 0.6736, 0.1823, 0.0681], ["S", 0.3412, 0.8492, 0.0069], ["S", 0.3431, 0.8497, 0.129], ["Mo", 0.8406, 0.5158, 0.0693], ["S", 0.5079, 0.1838, 0.0071], ["S", 0.5074, 0.1837, 0.1293], ["Mo", 0.0064, 0.8504, 0.0678], ["S", 0.6738, 0.5162, 0.0086], ["S", 0.6731, 0.5167, 0.1299], ["Mo", 0.0073, 0.3495, 0.0682], ["S", 0.674, 0.0166, 0.0066], ["S", 0.6749, 0.0163, 0.129], ["Mg", 0.496, 0.1283, 0.5983], ["O", 0.1445, 0.8769, 0.6471], ["Al", 0.5168, 0.6526, 0.7985], ["O", 0.5899, 0.7906, 0.6526], ["Mg", 0.6811, 0.6973, 0.7041], ["Al", 0.7402, 0.4882, 0.6292], ["O", 0.1357, 0.2827, 0.406], ["O", 0.1539, 0.9, 0.897], ["Mg", 0.9466, 0.7412, 0.5486], ["Al", 0.6209, 0.4353, 0.386], ["O", 0.0683, 0.1701, 0.7436], ["Al", 0.9929, 0.9057, 0.7631], ["Mg", 0.0563, 0.5428, 0.6365], ["Mg", 0.173, 0.9555, 0.3046], ["Mg", 0.4914, 0.4698, 0.4706], ["O", 0.3352, 0.1455, 0.5568], ["O", 0.6387, 0.8254, 0.3767], ["O", 0.9233, 0.9761, 0.8104], ["O", 0.36, 0.9655, 0.8254], ["O", 0.0697, 0.6647, 0.4047], ["O", 0.4637, 0.4554, 0.3854], ["O", 0.9706, 0.4224, 0.3372], ["Al", 0.6475, 0.901, 0.3124], ["O", 0.999, 0.775, 0.2985], ["O", 0.8408, 0.3665, 0.8758], ["O", 0.6464, 0.0896, 0.6306], ["Mg", 0.402, 0.3177, 0.8183], ["O", 0.4628, 0.9019, 0.4376], ["O", 0.3474, 0.6729, 0.5466], ["O", 0.191, 0.6422, 0.8399], ["O", 0.9627, 0.2383, 0.2461], ["Mg", 0.4628, 0.867, 0.5118], ["O", 0.9307, 0.365, 0.7669], ["Mg", 0.9265, 0.0573, 0.6781], ["Mg", 0.7926, 0.2775, 0.3628], ["O", 0.5754, 0.6757, 0.4649], ["O", 0.721, 0.1119, 0.8225], ["Mg", 0.7678, 0.8496, 0.4423], ["O", 0.4782, 0.6234, 0.7288], ["O", 0.868, 0.3164, 0.4341], ["O", 0.68, 0.5115, 0.6919], ["O", 0.9334, 0.5166, 0.2431], ["Mg", 0.0566, 0.6421, 0.7782], ["O", 0.1401, 0.5322, 0.4754], ["O", 0.4969, 0.7989, 0.8096], ["O", 0.6255, 0.4113, 0.4554], ["Al", 0.2233, 0.009, 0.5073], ["O", 0.3876, 0.3234, 0.7385], ["O", 0.3903, 0.9331, 0.5703], ["O", 0.9042, 0.8486, 0.7026], ["Al", 0.164, 0.2485, 0.471], ["O", 0.3289, 0.9454, 0.3366], ["Mg", 0.9154, 0.6981, 0.4239], ["Mg", 0.4152, 0.7658, 0.7062], ["Mg", 0.782, 0.3969, 0.4851], ["Mg", 0.3642, 0.8723, 0.2643], ["Mg", 0.9363, 0.003, 0.5466], ["Al", 0.2099, 0.0406, 0.6113], ["Al", 0.1464, 0.3127, 0.6267], ["O", 0.8067, 0.9223, 0.2904], ["O", 0.0021, 0.1767, 0.504], ["O", 0.0848, 0.9507, 0.5556], ["O", 0.0426, 0.2808, 0.8406], ["Al", 0.0931, 0.663, 0.4856], ["Mg", 0.5139, 0.111, 0.3257], ["O", 0.1425, 0.1151, 0.3212], ["O", 0.4836, 0.9677, 0.7221], ["Mg", 0.4333, 0.6314, 0.612], ["O", 0.4802, 0.7834, 0.2874], ["Mg", 0.8416, 0.2479, 0.6037], ["O", 0.6224, 0.2968, 0.3525], ["O", 0.217, 0.1425, 0.8378], ["Mg", 0.8279, 0.6986, 0.8295], ["Mg", 0.8133, 0.442, 0.7273], ["Al", 0.6386, 0.722, 0.53], ["O", 0.2809, 0.6779, 0.645], ["Al", 0.6489, 0.0934, 0.7014], ["Al", 0.3511, 0.4527, 0.7162], ["O", 0.7781, 0.593, 0.366], ["Mg", 0.526, 0.3034, 0.6917], ["O", 0.2068, 0.45, 0.7461], ["O", 0.6167, 0.8645, 0.5496], ["O", 0.781, 0.2456, 0.5312], ["O", 0.1967, 0.1086, 0.4591], ["Mg", 0.0852, 0.4689, 0.4019], ["Al", 0.9735, 0.7517, 0.6665], ["O", 0.3285, 0.4229, 0.645], ["O", 0.5589, 0.2887, 0.8334], ["Al", 0.3333, 0.7947, 0.8102], ["Al", 0.6214, 0.9655, 0.4079], ["Al", 0.8562, 0.1938, 0.4815], ["Al", 0.0674, 0.1467, 0.8152], ["Al", 0.6686, 0.9415, 0.6121], ["Mg", 0.0792, 0.067, 0.3949], ["O", 0.5303, 0.0595, 0.2534], ["O", 0.5806, 0.3394, 0.6093], ["O", 0.7587, 0.0249, 0.4521], ["O", 0.1172, 0.4089, 0.5795], ["Al", 0.8761, 0.2675, 0.8267], ["Al", 0.2244, 0.5018, 0.5261], ["Mg", 0.2305, 0.157, 0.7083], ["O", 0.005, 0.2922, 0.6659], ["O", 0.9894, 0.6243, 0.702], ["O", 0.7369, 0.5641, 0.887], ["Mg", 0.8439, 0.7859, 0.3308], ["O", 0.2051, 0.8533, 0.4783], ["O", 0.2212, 0.9169, 0.2323], ["O", 0.83, 0.5346, 0.7974], ["Mg", 0.2119, 0.4795, 0.8258], ["O", 0.1325, 0.144, 0.637], ["Al", 0.3153, 0.6294, 0.3056], ["Mg", 0.289, 0.9293, 0.7068], ["O", 0.3031, 0.6366, 0.375], ["Mg", 0.2698, 0.3384, 0.346], ["O", 0.8525, 0.0413, 0.6069], ["Mg", 0.0601, 0.4377, 0.2694], ["O", 0.2521, 0.7582, 0.7481], ["O", 0.3588, 0.1185, 0.661], ["O", 0.9104, 0.607, 0.4906], ["O", 0.9263, 0.8754, 0.4007], ["Mg", 0.9814, 0.0942, 0.28], ["Al", 0.7239, 0.424, 0.8472], ["O", 0.8507, 0.4157, 0.6351], ["O", 0.8519, 0.6695, 0.6144], ["O", 0.6471, 0.242, 0.7276], ["O", 0.8205, 0.8121, 0.5155], ["O", 0.4012, 0.4958, 0.8301], ["O", 0.1792, 0.9959, 0.7519], ["O", 0.029, 0.8063, 0.8101], ["Mg", 0.9574, 0.5932, 0.3328], ["Al", 0.2039, 0.9727, 0.8248], ["O", 0.3004, 0.3936, 0.5055], ["Mg", 0.2789, 0.8118, 0.3983], ["O", 0.6622, 0.0596, 0.3473], ["O", 0.7689, 0.0392, 0.7201], ["Mg", 0.4758, 0.6458, 0.3982], ["O", 0.2477, 0.4513, 0.2926], ["O", 0.2015, 0.6689, 0.2697], ["Mg", 0.7217, 0.9463, 0.792], ["Mg", 0.0664, 0.7164, 0.2369], ["O", 0.0994, 0.6728, 0.5633], ["Mg", 0.5508, 0.1195, 0.7992], ["Al", 0.2721, 0.7606, 0.5871], ["O", 0.6987, 0.7337, 0.7887], ["Al", 0.0373, 0.3158, 0.7332], ["Mg", 0.4307, 0.3606, 0.579], ["O", 0.5415, 0.5649, 0.5645], ["H", 0.5558, 0.1118, 0.2214], ["H", 0.8802, 0.2065, 0.2249], ["H", 0.8411, 0.464, 0.2286], ["H", 0.2484, 0.9785, 0.2025], ["H", 0.9225, 0.4441, 0.8917], ["H", 0.1601, 0.8155, 0.9009], ["H", 0.1976, 0.9587, 0.9278], ["H", 0.6964, 0.5561, 0.9212]]}, "structure_after_r2scan": {"lattice_angstrom": [[11.0, 0.0, 0.0], [-5.5, 9.526, 0.0], [0.0, 0.0, 25.417]], "sites_fractional": [["Mo", 0.1669, 0.6988, 0.065], ["S", 0.8332, 0.3669, 0.0035], ["S", 0.8315, 0.3625, 0.1259], ["Mo", 0.3335, 0.0325, 0.0643], ["S", 0.9988, 0.6973, 0.0038], ["S", 0.0006, 0.7006, 0.1263], ["Mo", 0.1671, 0.201, 0.0639], ["S", 0.8327, 0.8646, 0.003], ["S", 0.8346, 0.8677, 0.1261], ["Mo", 0.3339, 0.5331, 0.0648], ["S", 0.0001, 0.2005, 0.0023], ["S", 0.0005, 0.1991, 0.1253], ["Mo", 0.5016, 0.8659, 0.0643], ["S", 0.1669, 0.5328, 0.0033], ["S", 0.1664, 0.5318, 0.1264], ["Mo", 0.499, 0.3654, 0.0655], ["S", 0.1663, 0.0336, 0.003], ["S", 0.1667, 0.0347, 0.125], ["Mo", 0.6668, 0.6996, 0.0655], ["S", 0.3349, 0.3677, 0.003], ["S", 0.3321, 0.3659, 0.1264], ["Mo", 0.834, 0.0329, 0.0639], ["S", 0.5011, 0.6988, 0.0032], ["S", 0.5001, 0.6999, 0.1266], ["Mo", 0.6664, 0.1984, 0.064], ["S", 0.3341, 0.865, 0.0034], ["S", 0.3355, 0.866, 0.1256], ["Mo", 0.8329, 0.5316, 0.0658], ["S", 0.4997, 0.2001, 0.0031], ["S", 0.4999, 0.1979, 0.126], ["Mo", 0.9999, 0.8661, 0.0643], ["S", 0.6657, 0.5319, 0.0052], ["S", 0.666, 0.5321, 0.1273], ["Mo", 0.9996, 0.3658, 0.0646], ["S", 0.6671, 0.0324, 0.0024], ["S", 0.6681, 0.0328, 0.1257], ["Mg", 0.5026, 0.1247, 0.5988], ["O", 0.148, 0.8749, 0.648], ["Al", 0.5234, 0.6488, 0.8007], ["O", 0.5941, 0.7846, 0.6535], ["Mg", 0.6863, 0.6935, 0.7054], ["Al", 0.7464, 0.4848, 0.6308], ["O", 0.1309, 0.281, 0.405], ["O", 0.1707, 0.8759, 0.8976], ["Mg", 0.9537, 0.7409, 0.5513], ["Al", 0.6146, 0.432, 0.3884], ["O", 0.075, 0.1657, 0.7467], ["Al", 0.9993, 0.9051, 0.7651], ["Mg", 0.0634, 0.5427, 0.6373], ["Mg", 0.1619, 0.945, 0.3058], ["Mg", 0.4907, 0.4701, 0.4749], ["O", 0.3388, 0.1434, 0.5576], ["O", 0.6331, 0.8221, 0.3766], ["O", 0.9297, 0.9732, 0.8133], ["O", 0.3677, 0.9619, 0.8268], ["O", 0.064, 0.6635, 0.4084], ["O", 0.4596, 0.4536, 0.3861], ["O", 0.9631, 0.4262, 0.3351], ["Al", 0.6436, 0.8966, 0.3126], ["O", 0.9875, 0.7609, 0.2987], ["O", 0.8502, 0.3658, 0.877], ["O", 0.6525, 0.0852, 0.6321], ["Mg", 0.4075, 0.313, 0.8199], ["O", 0.4582, 0.8959, 0.4381], ["O", 0.3496, 0.6691, 0.5465], ["O", 0.1969, 0.6417, 0.8433], ["O", 0.9603, 0.2332, 0.2468], ["Mg", 0.471, 0.864, 0.5123], ["O", 0.9388, 0.3608, 0.7691], ["Mg", 0.9323, 0.0549, 0.6794], ["Mg", 0.7869, 0.2771, 0.3626], ["O", 0.5764, 0.6762, 0.4653], ["O", 0.7277, 0.1083, 0.8256], ["Mg", 0.7649, 0.8512, 0.4419], ["O", 0.4842, 0.62, 0.7314], ["O", 0.8663, 0.3151, 0.4334], ["O", 0.6853, 0.5065, 0.6937], ["O", 0.9466, 0.5055, 0.2255], ["Mg", 0.0627, 0.6383, 0.779], ["O", 0.1371, 0.528, 0.476], ["O", 0.5031, 0.794, 0.8132], ["O", 0.62, 0.4061, 0.4573], ["Al", 0.2239, 0.0102, 0.5078], ["O", 0.3936, 0.3198, 0.7401], ["O", 0.3986, 0.9309, 0.5706], ["O", 0.9098, 0.8459, 0.7049], ["Al", 0.1615, 0.2481, 0.4703], ["O", 0.3206, 0.9398, 0.3371], ["Mg", 0.9082, 0.7006, 0.4308], ["Mg", 0.4216, 0.7615, 0.7067], ["Mg", 0.7787, 0.3938, 0.4869], ["Mg", 0.3587, 0.8721, 0.265], ["Mg", 0.9375, 0.0004, 0.5461], ["Al", 0.2143, 0.0388, 0.6123], ["Al", 0.1517, 0.3109, 0.6282], ["O", 0.8022, 0.9166, 0.2905], ["O", 0.9984, 0.1726, 0.5027], ["O", 0.0873, 0.9517, 0.557], ["O", 0.0501, 0.2772, 0.8441], ["Al", 0.0916, 0.6598, 0.4869], ["Mg", 0.5051, 0.1086, 0.3273], ["O", 0.1379, 0.1087, 0.3212], ["O", 0.4897, 0.963, 0.724], ["Mg", 0.4375, 0.6288, 0.6115], ["O", 0.4776, 0.7845, 0.2859], ["Mg", 0.8458, 0.2453, 0.6042], ["O", 0.6169, 0.2953, 0.3535], ["O", 0.223, 0.1356, 0.8405], ["Mg", 0.8337, 0.693, 0.8298], ["Mg", 0.8207, 0.4372, 0.7278], ["Al", 0.6447, 0.7183, 0.5301], ["O", 0.287, 0.6781, 0.6455], ["Al", 0.655, 0.0888, 0.7028], ["Al", 0.3581, 0.4498, 0.7177], ["O", 0.7737, 0.5917, 0.3711], ["Mg", 0.5321, 0.2986, 0.6934], ["O", 0.2145, 0.4454, 0.7491], ["O", 0.6233, 0.8597, 0.5509], ["O", 0.7807, 0.2422, 0.5319], ["O", 0.1964, 0.1092, 0.4593], ["Mg", 0.0787, 0.4617, 0.4025], ["Al", 0.9785, 0.7499, 0.6683], ["O", 0.3344, 0.4222, 0.6465], ["O", 0.564, 0.2828, 0.8353], ["Al", 0.3412, 0.7915, 0.8116], ["Al", 0.6155, 0.963, 0.4072], ["Al", 0.8535, 0.1916, 0.481], ["Al", 0.0742, 0.1429, 0.8184], ["Al", 0.6743, 0.9368, 0.6136], ["Mg", 0.0778, 0.0657, 0.3954], ["O", 0.5172, 0.0654, 0.2525], ["O", 0.5875, 0.3362, 0.6106], ["O", 0.753, 0.024, 0.4513], ["O", 0.1199, 0.4062, 0.5814], ["Al", 0.8838, 0.263, 0.8287], ["Al", 0.2223, 0.4989, 0.5269], ["Mg", 0.2365, 0.1529, 0.7098], ["O", 0.0114, 0.2876, 0.6684], ["O", 0.9956, 0.623, 0.7035], ["O", 0.7408, 0.5577, 0.8876], ["Mg", 0.8364, 0.7794, 0.3327], ["O", 0.2002, 0.8517, 0.4796], ["O", 0.2078, 0.9087, 0.2315], ["O", 0.8389, 0.5301, 0.7987], ["Mg", 0.2197, 0.478, 0.8287], ["O", 0.1395, 0.1436, 0.639], ["Al", 0.3141, 0.6283, 0.3048], ["Mg", 0.2947, 0.9238, 0.7071], ["O", 0.2985, 0.6336, 0.3741], ["Mg", 0.2693, 0.3398, 0.3463], ["O", 0.858, 0.0366, 0.608], ["Mg", 0.0588, 0.4357, 0.2688], ["O", 0.2584, 0.7524, 0.75], ["O", 0.3647, 0.1153, 0.662], ["O", 0.9084, 0.6011, 0.4944], ["O", 0.924, 0.8752, 0.4005], ["Mg", 0.9765, 0.0895, 0.2823], ["Al", 0.7298, 0.4181, 0.8473], ["O", 0.8577, 0.4134, 0.6371], ["O", 0.8551, 0.6676, 0.6165], ["O", 0.6538, 0.2377, 0.7294], ["O", 0.8258, 0.8083, 0.5133], ["O", 0.4096, 0.4925, 0.8336], ["O", 0.1861, 0.9918, 0.7536], ["O", 0.0347, 0.804, 0.8121], ["Mg", 0.9536, 0.5967, 0.3422], ["Al", 0.2108, 0.9678, 0.8256], ["O", 0.2959, 0.392, 0.5047], ["Mg", 0.274, 0.8089, 0.4003], ["O", 0.6552, 0.0555, 0.3459], ["O", 0.7751, 0.0355, 0.7222], ["Mg", 0.4699, 0.6425, 0.4001], ["O", 0.246, 0.4497, 0.2915], ["O", 0.2017, 0.6678, 0.2681], ["Mg", 0.7293, 0.9434, 0.7942], ["Mg", 0.0595, 0.705, 0.2385], ["O", 0.1041, 0.6716, 0.5643], ["Mg", 0.5576, 0.1141, 0.8], ["Al", 0.2776, 0.7596, 0.5872], ["O", 0.7051, 0.73, 0.7906], ["Al", 0.0453, 0.312, 0.7353], ["Mg", 0.4361, 0.3554, 0.5818], ["O", 0.5426, 0.5575, 0.5624], ["H", 0.5212, 0.1206, 0.2228], ["H", 0.8698, 0.2032, 0.2313], ["H", 0.8463, 0.4498, 0.2243], ["H", 0.2307, 0.976, 0.2038], ["H", 0.935, 0.45, 0.8877], ["H", 0.1632, 0.7853, 0.888], ["H", 0.2549, 0.9213, 0.9189], ["H", 0.67, 0.5465, 0.9121]]}, "definitions": "The barrier for holes is the channel's valence edge less the insulator's, and that for electrons is the insulator's conduction edge less the channel's. By our own rule, the glass's valence edge passes over one filled level for every 20 anions, which in oxides usually puts it 0.2 to 0.7 eV under the highest, and with nitrogen can put it further. Its conduction edge passes over up to as many empty levels that are spread over fewer than ten atoms.", "run_times": ["r²SCAN and HSE06 on the channel in our DFT code, 2 runs (3 to 12 atoms): 8 to 30 s each on 16 vCPUs (AMD EPYC, Intel Xeon).", "melt, quench and vibrations of the glass with PET-MAD, 6 runs (132 atoms): 1,480 to 3,333 s each on 4 vCPUs (AMD EPYC, Intel Xeon).", "r²SCAN relaxation of the glass in our DFT code, 6 runs (132 atoms): 103 to 296 s each on 16 vCPUs (AMD EPYC).", "levels of the glass in our DFT code, once with HSE06 and twice with dielectric-dependent PBE0, 6 runs (132 atoms): 271 to 443 s each on 16 vCPUs (AMD EPYC).", "melt and quench of the film with PET-MAD, 16 runs (155 atoms): 2,309 to 3,369 s each on 4 vCPUs (AMD EPYC).", "relaxation of the sheet on the film with PET-MAD and D3, 16 runs (191 atoms): 580 to 854 s each on 4 vCPUs (AMD EPYC).", "r²SCAN+rVV10 relaxation of the stack in our DFT code, 16 runs (191 atoms): 63 to 221 s each on 16 vCPUs (AMD EPYC, Intel Xeon)."]}